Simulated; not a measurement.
{"formula": "Ga3O3(PO4)", "space_group": "R3m", "property": "point defect", "of": {"defect": "Al on Ga's site"}, "method": {"name": "r²SCAN supercell at one k-point, searched from several starting structures in PBEsol, relaxed in VASP, given its energies by single points in our DFT code, corrected for its size, and set against HSE06's band edges", "program": "VASP 6.6.1 for the supercells' structures, with our DFT code for their energies, our DFT code for the band edges and the permittivity, and pydefect 0.10.1 for the correction", "known_error": "This sort of defect wasn't checked systematically, but donors' levels deeper than 0.1 eV were 0.4 eV from measured ones on average, and anion vacancies' 0.6 eV, and localised holes were up to 0.8 eV too deep; formation energies were 0.5 eV off for Schottky and Frenkel pairs, nearly all in halides, and a like calculation of neutral oxygen vacancies was 0.8 eV off. All those tests but the oxygen vacancies' had VASP's energies for the supercells, and not our DFT code's. The cells weren't relaxed again in our DFT code, which would usually change the energies only slightly. A capture's relaxation and emission peak are more sensitive to that."}, "notes": ["Charges from +2 to −2 were calculated, in a supercell of 88 atoms whose images lie 10.2 Å apart. There, at one mean-value k-point, away from Γ, VASP relaxed 17 defect structures with PBEsol, and then, with r²SCAN, the best at each charge that the defect held. A relaxation stops, often at its first step in the second functional, once it is predicted to gain under 4 meV more in the first or 8 meV in the second, and that gain is counted. One that runs out of steps may have up to 50 meV left. The size correction (after Kumagai and Oba) uses a static permittivity of 7.6 to 9.4 by axis.", "An electron that might trap itself beside it wasn't sought. Only the nearest neighbours are listed, so longer bonds may be left out. HSE06 often makes so wide a gap too narrow, by a few tenths of an eV or, in the widest, by over 2 eV, so levels may lie further from one edge or both than is given, and one just inside the true gap may be missed. The edges' error also passes into the formation energies of charged states, and of those with a shallow or localised carrier.", "The remaining notes are on the crystal's structure and ground state.", "The gap in r²SCAN is typically 20 to 30% too narrow, by our tests."], "values": {"host_band_gap_eV": 5.43, "stable_charges": [1, 0], "transition_levels": [{"charges": "+1/0", "above_valence_band_eV": 1.1, "below_conduction_band_eV": 4.33, "kind": "hole localised at the defect"}], "formation_energy_with_fermi_level_at_valence_band_top_eV": {"+2": null, "+1": -0.85, "0": 0.25}, "formation_energy_with_fermi_level_in_mid_gap_eV": 0.25, "growth_for_these_energies": {"favours_the_defect": "most", "chemical_potentials_from_elements_at_0_K_eV": {"Al": -6.83, "Ga": -3.57}, "in_equilibrium_with": ["solid Ga₂O₃ from the Materials Project", "solid AlPO₄ from the Materials Project"]}, "unpaired_electrons": {"+1": 1, "0": 0}, "capture_of_a_carrier": {"charge_before": 1, "captures": "electron", "zero_phonon_line_eV": 4.33, "relaxation_energy_eV": 1.47, "mean_phonon_energy_meV": 61, "huang_rhys_factor": 24.1, "classical_barrier_to_nonradiative_capture_eV": 1.38, "emission_peak_if_radiative_eV": 2.86, "emission_width_at_300_K_eV": 0.78}}, "structure": {"cell": {"a": 7.904, "c": 6.739}, "sites": [["Ga", "9b", 0.1299, 0.8701, 0], ["P", "3a", 0, 0, 0.5894], ["O", "3a", 0, 0, 0.8238], ["O", "9b", 0.207, 0.793, 0.772], ["O", "9b", 0.2265, 0.7735, 0.1965]], "relaxed_in": "r²SCAN", "starting_structure": "a measured one from the Crystallography Open Database"}, "ground_state": {"method": "r²SCAN", "program": "our DFT code", "energy_above_hull_meV_per_atom": 0, "magnetic_order": "none"}, "notes_on_the_results": {"notes": ["Aligned by the mean electrostatic potential, HSE06's valence-band top lies 0.85 eV below r²SCAN's, and its conduction-band bottom 0.39 eV above r²SCAN's, whose gap is 4.20 eV with the supercell's settings. Unless it is said below, a deep level stays put while those edges move, so its depth changes by that edge's shift.", "The formation energies and levels are from single points in our DFT code with r²SCAN, at the same k-point, on the structures that VASP relaxed: the perfect cell's and the defect's at charges of +2 and 0, and also as the trapped hole distorts it. The elements' energies are our DFT code's too, as the chemical potentials are. The structures, the spins, the orbitals that decide which states count and the relaxation that follows a capture are VASP's. So are r²SCAN's own gap and band edges above, and the energy by which the perfect crystal traps a carrier, which therefore compares only roughly with the energies here.", "At the level (+1/0) the hole is localised on a single O (one with 1 Al and 2 Ga neighbours). Its energy is taken from the orbital that it empties, in the distorted cell with that orbital filled, since r²SCAN would spread it out, and moves with the valence-band top from r²SCAN to HSE06.", "At a charge of 0, it has 5 O at 1.80 to 2.09 Å, where Ga had 5 O at 1.86 to 2.14 Å. At a charge of +1 the defect has the localised hole. 82% of its orbital is on one O, with 6% on another O nearby. The first O's bond to Al, of 1.82 Å, lengthens by 0.09 Å, and its 2 bonds to Ga, of 1.90 Å, lengthen by 0.17 Å.", "At a charge of +2 it or the atoms near it can rearrange, but the best such structure that was found didn't come out stable: it has 4 O at 1.71 to 1.77 Å, where Ga had 5 O at 1.86 to 2.14 Å (of which 1 O is now 2.37 Å away), and lies 0.4 Å off the site, and one O atom has moved 1.1 Å off its site, and two O have formed a bond of 1.50 Å.", "At a charge of +1 the defect can capture an electron from the conduction-band bottom, which frees 4.33 eV. The atoms then move, by 2.8 amu^½ Å in mass-weighted distance, and give 1.47 eV to phonons, so the emission peaks at 2.86 eV. Of that relaxation, 0.38 eV is the correction for the cell's size, mostly for the ions' polarisation beyond it. The motion and its forces are only those within the cell. By the forces that set off that motion, the phonons' mean energy is 61 meV, and so the Huang–Rhys factor is 24. That makes the band 0.71 eV wide at half its height in the cold, and 0.78 eV at 300 K. The two states' parabolas cross 1.4 eV up, which is the classical barrier to capture without light. Any error in HSE06's gap passes into these energies. Stiff modes rule the phonons' mean energy, so the Huang–Rhys factor is a lower bound. In our tests in GaN, this method's emission peaks were 0.15 to 0.9 eV too low.", "By this method a hole also traps itself in the perfect crystal, by 0.89 eV, so no more than the rest of its depth binds it to the defect.", "O₂ is taken as no richer than at 1000 K and 1 bar, and all else is at 0 K. With the Fermi level near enough to the valence-band top its energy is below zero, so it would form until it had pushed the Fermi level back.", "With two or more holes, this defect may have a lower structure than the search found, since the atoms around it can then bond or move in more ways than were tried. So the values that this is likeliest to change aren't given, and the others are for the structures that were found."]}, "run_times": {"this_property": ["Our DFT code, r²SCAN single point, 5 runs: from 9 s (11 atoms, 100 k-points) to 31 s (88 atoms, 1 k-point, charged cell) on 4 vCPUs, summing to 2.0 min.", "Our DFT code, HSE06 single point with band energies (11 atoms, 54 k-points, bands at 3 k-points): 27 s on 16 vCPUs (AMD EPYC).", "Our DFT code, r²SCAN single point with band energies, 2 runs (11 atoms, 160 k-points): 10 s (bands at 18 k-points) and 14 s (bands at 4 k-points) on 4 vCPUs.", "Our DFT code, r²SCAN DFPT Γ-point phonons, permittivity and Born charges with their ground state (11 atoms, 100 k-points, further k-points of its own for the field's response): 19 s on 16 vCPUs (AMD EPYC).", "pydefect, finite-size charge corrections, 21 runs: 2 to 5 s each on 4 vCPUs (AMD EPYC), summing to 63 s.", "Its runs, timed or not, include those on the perfect crystal, and any on an element, but not those behind its hull of competing phases."]}}